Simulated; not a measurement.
{"formula": "In3SbSe6", "space_group": "P2_1/m", "property": "point defect", "of": {"defect": "Se vacancy", "site": ["Se", "2e", 0.6419, 0.25, 0.0564]}, "method": {"name": "r²SCAN+rVV10 supercell at one k-point, searched from several starting structures in PBEsol, corrected for its size, and set against HSE06's band edges", "program": "VASP 6.6.1, with our DFT code for the band edges and the permittivity, and pydefect 0.10.1 for the correction", "known_error": "Seven anion vacancies' levels were 0.6 eV from measured ones on average; formation energies were 0.5 eV off for Schottky and Frenkel pairs, nearly all in halides, and a like calculation of neutral oxygen vacancies was 0.8 eV off."}, "notes": ["Only the nearest neighbours are listed, so longer bonds may be left out.", "The remaining notes are on the crystal's structure and ground state.", "Without spin–orbit coupling, a narrow gap in r²SCAN+rVV10 of a compound of Sb, Te, Hg or Tl can be too wide as well as too narrow."], "caution": "Some of these results are doubtful; see the notes after them.", "structure": {"cell": {"a": 11.58, "b": 3.947, "c": 12.878, "beta": 118.8}, "sites": [["In", "2e", 0.0666, 0.25, 0.3834], ["In", "2e", 0.2673, 0.25, 0.0463], ["In", "2e", 0.6424, 0.25, 0.6897], ["Sb", "2e", 0.2742, 0.25, 0.763], ["Se", "2e", 0.0497, 0.25, 0.7762], ["Se", "2e", 0.3163, 0.25, 0.4353], ["Se", "2e", 0.4863, 0.25, 0.2578], ["Se", "2e", 0.6419, 0.25, 0.0564], ["Se", "2e", 0.8538, 0.25, 0.9033], ["Se", "2e", 0.8538, 0.25, 0.4183]], "relaxed_in": "r²SCAN+rVV10", "starting_structure": "a calculated one from the Alexandria database"}, "values": {"host_band_gap_eV": 1.13, "stable_charges": [2, 0], "further_charges_may_be_stable": true, "transition_levels": [{"charges": "+2/0", "above_valence_band_eV": 0.55, "below_conduction_band_eV": 0.59}], "formation_energy_with_fermi_level_at_valence_band_top_eV": {"+2": -0.73, "0": 0.36}, "formation_energy_with_fermi_level_in_mid_gap_eV": 0.36, "growth_for_these_energies": {"favours_the_defect": "most", "chemical_potentials_from_elements_at_0_K_eV": {"Se": -0.52}, "in_equilibrium_with": ["the phases into which the crystal would decompose, in its place", "elemental Sb", "solid InSbSe₃ from the Materials Project", "solid In₂Se₃ (structure by analogy)"]}, "opposite_growth": {"chemical_potentials_from_elements_at_0_K_eV": {"Se": 0.0}, "in_equilibrium_with": ["the phases into which the crystal would decompose, in its place", "elemental Se"], "adds_to_formation_energy_eV": 0.52}}, "ground_state": {"method": "r²SCAN+rVV10", "program": "our DFT code", "energy_above_hull_meV_per_atom": 50, "magnetic_order": "none"}, "notes_on_the_results": {"notes": ["By its imaginary polar vibration the perfect crystal would distort at 0 K, and these numbers are for the undistorted form.", "Charges from +2 to 0 were calculated, in a supercell of 60 atoms whose images lie 11.6 Å apart. There, at one mean-value k-point, away from Γ, VASP relaxed ten defect structures with PBEsol, and then, with r²SCAN+rVV10, the best at each charge that the defect held. A relaxation stops, often at its first step in the second functional, once it is predicted to gain under 4 meV more in the first or 8 meV in the second, and that gain is counted. One that runs out of steps may have up to 50 meV left. The size correction (after Kumagai and Oba) uses a static permittivity taken as 17 to over 200 by axis. In our DFT code's perturbation theory with r²SCAN a polar vibration is imaginary, at 59i cm⁻¹, so the crystal has no static permittivity of its own, and that vibration is taken as real and very soft. Of three sites it is on the one that is lowest at a charge of +2, by 0.29 and 0.31 eV in PBEsol. Its other charges were started only there, and on another site its levels may differ. Of the six sites that Se has, only three were calculated.", "Aligned by the mean electrostatic potential, HSE06's valence-band top lies 0.21 eV below r²SCAN+rVV10's, and its conduction-band bottom 0.16 eV above r²SCAN+rVV10's, whose gap is 0.77 eV with the supercell's settings. These values leave out spin–orbit coupling, which narrows the ground state's gap by 0.02 eV. Unless it is said below, a deep level stays put while those edges move, so its depth changes by that edge's shift.", "The level (+2/0) takes more than one electron at once (negative U), and there the charge +1 lies 0.58 eV higher by a hydrogen-like estimate.", "At a charge of +2, its 2 nearest In (at first 2.84 Å away) move about 0.2 Å outwards, and its 2 nearest Sb (at first 2.84 Å away) move about 0.2 Å outwards. At a charge of 0, one Sb atom nearby moves 1.0 Å towards the site, and then has 2 Se at 2.62 to 2.65 Å and 1 In at 2.79 Å.", "These energies put the crystal 50 meV per atom above its competing phases of other formulas, so it is taken as level with them, which narrows the chemical potentials' range or fixes them.", "No run was made at a negative charge, since the search stops where PBEsol shows no level of the defect's own for more electrons, so such a state isn't ruled out.", "With the Fermi level less than 0.37 eV above the valence-band top its energy is below zero, so it would form until it had pushed the Fermi level back. No growth is in equilibrium with so unstable a crystal. Its own atoms' chemical potentials are on average 0.05 eV higher than those that are used, and one element's may be many times that, which would shift the formation energies, but not the levels.", "The remaining notes are on the crystal's structure and ground state.", "The crystal's relaxation moved far from the starting structure."]}, "run_times": {"this_property": ["Our DFT code, r²SCAN single point (20 atoms, 18 k-points): 20 s on 4 vCPUs (AMD EPYC).", "Our DFT code, r²SCAN single point (20 atoms, 84 k-points): 17 s on 16 vCPUs (AMD EPYC).", "Our DFT code, r²SCAN single point with band energies, 3 runs (20 atoms, 48 k-points): from 26 s (bands at 56 k-points) to 39 s (bands at 100 k-points) on 16 vCPUs (AMD EPYC), summing to 93 s.", "Our DFT code, HSE06 single point with band energies (20 atoms, 48 k-points, bands at 8 k-points): 11 min on 32 vCPUs (AMD EPYC).", "Our DFT code, r²SCAN single point with band energies (20 atoms, 48 k-points, bands at 4 k-points): 13 s on 16 vCPUs (AMD EPYC).", "Our DFT code, r²SCAN DFPT Γ-point phonons, permittivity and Born charges with their ground state (20 atoms, 48 k-points, 144-point k-mesh for the density and further k-points of its own for the field's response): 6.5 min on 16 vCPUs (AMD EPYC).", "pydefect, finite-size charge corrections, 8 runs: 2 to 5 s each on 4 vCPUs, summing to 26 s.", "Its runs, timed or not, include those on the perfect crystal, and any on an element, but not those behind its hull of competing phases."]}}